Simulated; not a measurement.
{"subject": "A step of wet etching: the Ge–O bond of GeF₃–OSiH₃, attacked in water by HF₂⁻, with 3 further water molecules", "context": "The cluster is a free molecule that stands for one site of SiGe's oxide, with no lattice to hold it. The etchant is met in buffered and dilute HF. Clusters and etchants are crossed systematically, so this needn't be a workable etch, and one step's rate isn't a film's etch rate.", "cluster_smiles": "[F][Ge:1]([F])([F])[O:2][SiH3]", "etchant_smiles": "[F-:3].F", "numbered_atoms": "1 is the centre, 2 leaves it, and 3 or an atom like it attacks. Protons on N, O, S and halogens are free to move, so the names are of the starting forms.", "total_charge": -1, "method": {"search": "A learned potential (OrbMol-v2), with a correction for the solvent that we fitted to DFT, searched at random for the complexes, intermediates and saddles, with protons passing directly or by way of the other molecules. It kept only paths on which the named etchant breaks the named bond, though a water may bind the centre too, and which leave the cluster's other bonds whole. So an attack by another of the molecules, on another bond or on a capping group may be faster. Most of that search ran on a quicker network that we taught to copy the potential, which then refined the lowest. All structures are closed shells, so no path by way of radicals, or of the solid's own electrons and holes, was searched.", "structures_and_vibrations": "B3LYP-D4 in PySCF, in a C-PCM continuum of water with SMD's radii (but at least 2 Å for metals), then converged the lowest candidates, followed each saddle downhill to both its ends by relaxations in short steps, and gave the vibrations, by differences of its forces. Its basis is def2-SVP on H to F, and def2-TZVP on heavier atoms without the main groups' f functions, with diffuse functions on N, chalcogens and halogens. Every structure, vibration and energy here is from DFT or beyond. ", "energies": "Final energies are single points by PySCF, in the def2-TZVPD basis with density fitting, in SMD's continuum of water at 25 °C, with SMD18's radii for Br and I and at least 2 Å for each metal. Elements past Kr have def2's scalar-relativistic core potentials, and there is no other relativity, no spin–orbit coupling and no counterpoise correction. The second continuum is C-PCM, with 1.2 times the van der Waals radii (1.32 Å for H, and at least 2.4 Å for metals) and no surface tensions. The values in a vacuum are on the same structures. There most ions with two or more negative charges don't bind their last electrons, which only the basis holds in. CCSD(T) is a composite estimate of its basis limit in a vacuum, with ωB97M-V's solvation energy added: Hartree–Fock in quadruple zeta, MP2's correlation extrapolated from triple and quadruple zeta (both by PySCF), and Psi4's DLPNO-CCSD(T) less its local MP2 in triple zeta, with its normal cut-offs, but for a tight one on pairs and looser ones on triples. The bases are jun-cc-pV(n+d)Z for H, B to F and Al to Cl, cc-pwCVnZ for the d block, and aug-cc-pwCVnZ less its highest diffuse shell for the heavier p block, with core potentials from Cu on. The d block's outer cores and the heavier p block's d shells are correlated, and other cores are frozen. On 14 small reactions of ours, the local approximation was 0.014 eV (0.6% of their mean size) from canonical CCSD(T) on average, and at most 0.04 eV (3%), and bound every complex a little too weakly.", "charges_and_bond_orders": "Charges, Wiberg's bond orders (both in intrinsic atomic orbitals) and frontier levels are ωB97M-V's in SMD. Atoms are numbered by their lines in that point's own structure, and angles are in degrees.", "free_energies": "A free energy adds to each method's energy the zero-point and thermal terms of a rigid rotor and harmonic oscillator, with Grimme's free-rotor entropy for soft modes, at 1 mol/L. Each state is the lowest arrangement that was found for it, with no symmetry number or entropy of conformers, so values are for one bond. Changes of conformer and of hydrogen bonds, the moves of protons away from an intermediate's centre or within the reactants' and products' complexes, and a metal's uptake of water are all taken to be fast.", "barriers_and_rates": "The barrier is the largest rise in free energy along the path, from the separate reactants, their complex, or any intermediate that is reached before that rise's top. B3LYP-D4, with estimated thermal terms, judges which minima off the path are so reached. But where such a minimum seemed deep enough to raise the barrier, and its way in lay within about 30 kJ/mol of that top, ωB97M-V at 25 °C settles it for all methods. Every method's barrier is along the path that is lowest by ωB97M-V, which needn't be its own lowest. Rates are Eyring's, with no tunnelling or recrossing. The continuum is that of pure water at 25 °C at every temperature, which is a rough stand-in for a hot or concentrated bath, and its own entropy is counted in the energy. Bringing molecules together costs a gas's entropy here, so a barrier from the separate reactants probably grows too fast with temperature, by roughly 15 kJ/mol in 100 K, and these rates give no reliable activation energy."}, "known_errors": "These calculations missed their check against measurements, in every method. On 31 measured rates of molecules in water, ωB97M-V's barriers are 13 kJ/mol (17%) off on average, which is over a hundredfold in rate. It orders 49 of 53 clearly different pairs of molecules' rates rightly, but its differences are about as far off as the measured ones are large. Against 19 etch rates of Si, Ge and their compounds, each taken as one site's barrier, it's 27 kJ/mol (30%) off, and orders only 16 of 21 clear pairs rightly, so it doesn't predict selectivities. Its 22 activation energies are 30 kJ/mol (51%) too low on average. No molecule tested an oxidation, fluoride's attack on Si, or any bond of Si or Ge but Si–O, and nothing tested HfO₂, ZrO₂, a low-k film or any III–V compound but AlN. In our own tests, three new searches in place of the one, with an earlier and less thorough way of following them up, moved 102 barriers by 4 kJ/mol (6%) on average, 13 of them by over 10, and by at most 26. Converging and vibrating the structures again in a triple-zeta basis on every atom moved 21 smaller cases' barriers by 1.2 kJ/mol (1.4%) on average, and by at most 4. The forces leave out the grid's response. Adding it, on a finer grid, moved 34 structures' free energies by 0.3 kJ/mol on average (0.4% of a typical barrier), and by at most 3.", "separate_reactants": {"about": "The zero of every level is the cluster alone at 1 mol/L, and the etchant together with its waters at 1 mol/L, each in the continuum. The etchant's waters are arranged as in a further search, for forms with fewer hydrogen bonds, whose softer vibrations lower the free energy. ", "cluster": {"centre": "Ge2", "centre's_charge": 2.02, "centre's_neighbours": [{"atoms": "Ge2–O5", "group": "O(Si), which leaves", "length_ang": 1.712, "bond_order": 0.84, "charge": -0.96, "hydrogen_bonds_accepted": 0}, {"atoms": "Ge2–F1", "group": "F", "length_ang": 1.731, "bond_order": 0.68, "charge": -0.54, "hydrogen_bonds_accepted": 0, "angle_from_the_leaving_atom": 114}, {"atoms": "Ge2–F3", "group": "F", "length_ang": 1.728, "bond_order": 0.68, "charge": -0.54, "hydrogen_bonds_accepted": 0, "angle_from_the_leaving_atom": 111}, {"atoms": "Ge2–F4", "group": "F", "length_ang": 1.729, "bond_order": 0.68, "charge": -0.54, "hydrogen_bonds_accepted": 0, "angle_from_the_leaving_atom": 112}], "highest_filled_eV": -11.605, "lowest_empty_eV": 0.129, "imaginary_modes_counted_as_real_per_cm": ["8i"]}, "etchant_with_its_waters": {"molecules": "HF₂⁻ + 3 H₂O", "highest_filled_eV": -11.33, "imaginary_modes_counted_as_real_per_cm": ["52i"]}}, "mechanism": "associative: the centre takes a new group, and the bond breaks afterwards", "lowest_path_found": [{"point": "held point 1", "what": "No lower saddle was found for this part, in which Ge2–F7 forms. In its place this is the structure relaxed with Ge2–F7 held apart, from which DFT falls to the bonded side when it's let go.", "force_left_on_that_bond_eV_per_ang": 0.13, "free_energy_at_25_C_kJ_per_mol": {"ωB97M-V": 37.3, "PBE0-D3(BJ)": 37.9, "r²SCAN-D4": 30.7, "LC-ωPBE-D3(BJ)": 41.4, "ωB97M-V in C-PCM": 36.6}, "energy_without_thermal_terms_by_ωB97M-V_kJ_per_mol": -30.8, "centre": "Ge2", "centre's_charge": 2.0, "centre's_neighbours": [{"atoms": "Ge2–O5", "group": "O(Si), which leaves", "length_ang": 1.709, "bond_order": 0.85, "charge": -0.95, "hydrogen_bonds_accepted": 0}, {"atoms": "Ge2–F1", "group": "F", "length_ang": 1.729, "bond_order": 0.68, "charge": -0.54, "hydrogen_bonds_accepted": 0, "angle_from_the_leaving_atom": 114}, {"atoms": "Ge2–F3", "group": "F", "length_ang": 1.731, "bond_order": 0.68, "charge": -0.54, "hydrogen_bonds_accepted": 0, "angle_from_the_leaving_atom": 109}, {"atoms": "Ge2–F4", "group": "F", "length_ang": 1.728, "bond_order": 0.68, "charge": -0.54, "hydrogen_bonds_accepted": 0, "angle_from_the_leaving_atom": 115}, {"atoms": "Ge2–F7", "group": "F", "length_ang": 3.366, "bond_order": 0, "charge": -0.62, "hydrogen_bonds_accepted": 2, "angle_from_the_leaving_atom": 69}]}, {"point": "intermediate 1", "what": "an adduct", "molecules": "GeSiH₃OF₄⁻ + HF + 3 H₂O", "free_energy_at_25_C_kJ_per_mol": {"ωB97M-V": -43.4, "PBE0-D3(BJ)": -40.6, "r²SCAN-D4": -54.9, "LC-ωPBE-D3(BJ)": -34.9, "ωB97M-V in C-PCM": -50.0}, "energy_without_thermal_terms_by_ωB97M-V_kJ_per_mol": -125.4, "centre": "Ge2", "centre's_charge": 1.91, "centre's_neighbours": [{"atoms": "Ge2–O5", "group": "O(Si), which leaves", "length_ang": 1.768, "bond_order": 0.73, "charge": -0.98, "hydrogen_bonds_accepted": 0}, {"atoms": "Ge2–F1", "group": "F", "length_ang": 1.781, "bond_order": 0.59, "charge": -0.56, "hydrogen_bonds_accepted": 1, "angle_from_the_leaving_atom": 121}, {"atoms": "Ge2–F3", "group": "F", "length_ang": 1.769, "bond_order": 0.62, "charge": -0.58, "hydrogen_bonds_accepted": 0, "angle_from_the_leaving_atom": 121}, {"atoms": "Ge2–F4", "group": "F", "length_ang": 1.817, "bond_order": 0.54, "charge": -0.61, "hydrogen_bonds_accepted": 0, "angle_from_the_leaving_atom": 93}, {"atoms": "Ge2–F8", "group": "F", "length_ang": 1.83, "bond_order": 0.52, "charge": -0.59, "hydrogen_bonds_accepted": 1, "angle_from_the_leaving_atom": 91}]}, {"point": "saddle 1", "what": "Between the two ends of its descents, Ge2–F7 forms and H15 moves from F7 to O10.", "unstable_mode_per_cm": "58i", "that_mode_mostly_changes": ["Ge2–F7"], "free_energy_at_25_C_kJ_per_mol": {"ωB97M-V": -34.2, "PBE0-D3(BJ)": -26.9, "r²SCAN-D4": -44.5, "LC-ωPBE-D3(BJ)": -23.0, "ωB97M-V in C-PCM": -43.5}, "energy_without_thermal_terms_by_ωB97M-V_kJ_per_mol": -115.0, "centre": "Ge2", "centre's_charge": 1.9, "centre's_neighbours": [{"atoms": "Ge2–O5", "group": "O(Si), which leaves", "length_ang": 1.768, "bond_order": 0.72, "charge": -0.99, "hydrogen_bonds_accepted": 0}, {"atoms": "Ge2–F1", "group": "F", "length_ang": 1.78, "bond_order": 0.6, "charge": -0.58, "hydrogen_bonds_accepted": 0, "angle_from_the_leaving_atom": 110}, {"atoms": "Ge2–F3", "group": "F", "length_ang": 1.795, "bond_order": 0.57, "charge": -0.6, "hydrogen_bonds_accepted": 0, "angle_from_the_leaving_atom": 97}, {"atoms": "Ge2–F4", "group": "F", "length_ang": 1.795, "bond_order": 0.57, "charge": -0.57, "hydrogen_bonds_accepted": 1, "angle_from_the_leaving_atom": 109}, {"atoms": "Ge2–F7", "group": "FH", "length_ang": 3.084, "bond_order": 0.04, "charge": -0.59, "hydrogen_bonds_accepted": 0, "angle_from_the_leaving_atom": 174}, {"atoms": "Ge2–F8", "group": "F", "length_ang": 1.831, "bond_order": 0.51, "charge": -0.58, "hydrogen_bonds_accepted": 1, "angle_from_the_leaving_atom": 97}], "other_changing_bonds": [{"atoms": "F7–H15", "length_ang": 1.018, "bond_order": 0.55}, {"atoms": "O10–H15", "length_ang": 1.407, "bond_order": 0.27}]}, {"point": "intermediate 2", "what": "an adduct", "molecules": "GeSiH₃OF₅²⁻ + H₃O⁺ + 2 H₂O", "free_energy_at_25_C_kJ_per_mol": {"ωB97M-V": -75.9, "PBE0-D3(BJ)": -66.6, "r²SCAN-D4": -93.1, "LC-ωPBE-D3(BJ)": -63.7, "ωB97M-V in C-PCM": -77.0}, "energy_without_thermal_terms_by_ωB97M-V_kJ_per_mol": -172.2, "centre": "Ge2", "centre's_charge": 1.86, "centre's_neighbours": [{"atoms": "Ge2–O5", "group": "O(Si), which leaves", "length_ang": 1.885, "bond_order": 0.54, "charge": -0.96, "hydrogen_bonds_accepted": 1}, {"atoms": "Ge2–F1", "group": "F", "length_ang": 1.825, "bond_order": 0.52, "charge": -0.64, "hydrogen_bonds_accepted": 0, "angle_from_the_leaving_atom": 91}, {"atoms": "Ge2–F3", "group": "F", "length_ang": 1.824, "bond_order": 0.53, "charge": -0.63, "hydrogen_bonds_accepted": 0, "angle_from_the_leaving_atom": 179}, {"atoms": "Ge2–F4", "group": "F", "length_ang": 1.832, "bond_order": 0.5, "charge": -0.62, "hydrogen_bonds_accepted": 0, "angle_from_the_leaving_atom": 90}, {"atoms": "Ge2–F7", "group": "F", "length_ang": 1.855, "bond_order": 0.48, "charge": -0.6, "hydrogen_bonds_accepted": 1, "angle_from_the_leaving_atom": 90}, {"atoms": "Ge2–F8", "group": "F", "length_ang": 1.845, "bond_order": 0.48, "charge": -0.6, "hydrogen_bonds_accepted": 1, "angle_from_the_leaving_atom": 91}]}, {"point": "saddle 2", "what": "Between the two ends of its descents, H17 moves from O9 to O5.", "unstable_mode_per_cm": "396i", "that_mode_mostly_changes": ["O9–H17", "O5–H17"], "free_energy_at_25_C_kJ_per_mol": {"ωB97M-V": -79.7, "PBE0-D3(BJ)": -71.4, "r²SCAN-D4": -96.7, "LC-ωPBE-D3(BJ)": -70.4, "ωB97M-V in C-PCM": -86.6}, "energy_without_thermal_terms_by_ωB97M-V_kJ_per_mol": -163.1, "note": "By ωB97M-V, with the thermal terms, it lies under a neighbouring minimum, and so is no barrier from that side.", "centre": "Ge2", "centre's_charge": 1.87, "centre's_neighbours": [{"atoms": "Ge2–O5", "group": "OH(Si), which leaves", "length_ang": 1.94, "bond_order": 0.46, "charge": -0.88, "hydrogen_bonds_accepted": 0}, {"atoms": "Ge2–F1", "group": "F", "length_ang": 1.813, "bond_order": 0.54, "charge": -0.62, "hydrogen_bonds_accepted": 0, "angle_from_the_leaving_atom": 178}, {"atoms": "Ge2–F3", "group": "F", "length_ang": 1.824, "bond_order": 0.51, "charge": -0.62, "hydrogen_bonds_accepted": 0, "angle_from_the_leaving_atom": 87}, {"atoms": "Ge2–F4", "group": "F", "length_ang": 1.845, "bond_order": 0.49, "charge": -0.6, "hydrogen_bonds_accepted": 1, "angle_from_the_leaving_atom": 89}, {"atoms": "Ge2–F7", "group": "F", "length_ang": 1.818, "bond_order": 0.53, "charge": -0.63, "hydrogen_bonds_accepted": 0, "angle_from_the_leaving_atom": 90}, {"atoms": "Ge2–F8", "group": "F", "length_ang": 1.824, "bond_order": 0.52, "charge": -0.62, "hydrogen_bonds_accepted": 0, "angle_from_the_leaving_atom": 88}], "other_changing_bonds": [{"atoms": "O5–H17", "length_ang": 1.172, "bond_order": 0.45}, {"atoms": "O9–H17", "length_ang": 1.244, "bond_order": 0.38}]}, {"point": "intermediate 3", "what": "an adduct", "molecules": "GeSiH₄OF₅⁻ + 3 H₂O", "free_energy_at_25_C_kJ_per_mol": {"ωB97M-V": -79.4, "PBE0-D3(BJ)": -68.9, "r²SCAN-D4": -92.6, "LC-ωPBE-D3(BJ)": -68.8, "ωB97M-V in C-PCM": -87.7}, "energy_without_thermal_terms_by_ωB97M-V_kJ_per_mol": -166.5, "centre": "Ge2", "centre's_charge": 1.88, "centre's_neighbours": [{"atoms": "Ge2–O5", "group": "OH(Si), which leaves", "length_ang": 1.97, "bond_order": 0.42, "charge": -0.84, "hydrogen_bonds_accepted": 0}, {"atoms": "Ge2–F1", "group": "F", "length_ang": 1.807, "bond_order": 0.55, "charge": -0.62, "hydrogen_bonds_accepted": 0, "angle_from_the_leaving_atom": 178}, {"atoms": "Ge2–F3", "group": "F", "length_ang": 1.82, "bond_order": 0.51, "charge": -0.61, "hydrogen_bonds_accepted": 0, "angle_from_the_leaving_atom": 85}, {"atoms": "Ge2–F4", "group": "F", "length_ang": 1.839, "bond_order": 0.49, "charge": -0.6, "hydrogen_bonds_accepted": 1, "angle_from_the_leaving_atom": 88}, {"atoms": "Ge2–F7", "group": "F", "length_ang": 1.815, "bond_order": 0.53, "charge": -0.63, "hydrogen_bonds_accepted": 0, "angle_from_the_leaving_atom": 90}, {"atoms": "Ge2–F8", "group": "F", "length_ang": 1.815, "bond_order": 0.53, "charge": -0.62, "hydrogen_bonds_accepted": 0, "angle_from_the_leaving_atom": 88}]}, {"point": "saddle 3", "what": "Between the two ends of its descents, Ge2–O5 breaks.", "unstable_mode_per_cm": "55i", "that_mode_mostly_changes": ["Ge2–O5"], "free_energy_at_25_C_kJ_per_mol": {"ωB97M-V": -32.7, "PBE0-D3(BJ)": -25.5, "r²SCAN-D4": -43.4, "LC-ωPBE-D3(BJ)": -20.0, "ωB97M-V in C-PCM": -42.3}, "energy_without_thermal_terms_by_ωB97M-V_kJ_per_mol": -117.3, "centre": "Ge2", "centre's_charge": 1.96, "centre's_neighbours": [{"atoms": "Ge2–O5", "group": "OH(Si), which leaves", "length_ang": 3.351, "bond_order": 0, "charge": -0.9, "hydrogen_bonds_accepted": 1}, {"atoms": "Ge2–F1", "group": "F", "length_ang": 1.76, "bond_order": 0.62, "charge": -0.58, "hydrogen_bonds_accepted": 0, "angle_from_the_leaving_atom": 176}, {"atoms": "Ge2–F3", "group": "F", "length_ang": 1.776, "bond_order": 0.6, "charge": -0.57, "hydrogen_bonds_accepted": 1, "angle_from_the_leaving_atom": 71}, {"atoms": "Ge2–F4", "group": "F", "length_ang": 1.769, "bond_order": 0.61, "charge": -0.57, "hydrogen_bonds_accepted": 0, "angle_from_the_leaving_atom": 65}, {"atoms": "Ge2–F7", "group": "F", "length_ang": 1.811, "bond_order": 0.55, "charge": -0.59, "hydrogen_bonds_accepted": 1, "angle_from_the_leaving_atom": 90}, {"atoms": "Ge2–F8", "group": "F", "length_ang": 1.794, "bond_order": 0.57, "charge": -0.6, "hydrogen_bonds_accepted": 0, "angle_from_the_leaving_atom": 83}]}, {"point": "the products' complex", "molecules": "GeH₂OF₅⁻ + SiH₄O + 2 H₂O", "free_energy_at_25_C_kJ_per_mol": {"ωB97M-V": -83.5, "PBE0-D3(BJ)": -71.5, "r²SCAN-D4": -96.1, "LC-ωPBE-D3(BJ)": -70.1, "ωB97M-V in C-PCM": -90.2}, "energy_without_thermal_terms_by_ωB97M-V_kJ_per_mol": -172.5, "centre": "Ge2", "centre's_charge": 1.88, "centre's_neighbours": [{"atoms": "Ge2–O5", "group": "OH(Si), which leaves", "length_ang": 3.847, "bond_order": 0, "charge": -0.9, "hydrogen_bonds_accepted": 1}, {"atoms": "Ge2–F1", "group": "F", "length_ang": 1.838, "bond_order": 0.5, "charge": -0.6, "hydrogen_bonds_accepted": 1}, {"atoms": "Ge2–F3", "group": "F", "length_ang": 1.813, "bond_order": 0.53, "charge": -0.63, "hydrogen_bonds_accepted": 0}, {"atoms": "Ge2–F4", "group": "F", "length_ang": 1.833, "bond_order": 0.51, "charge": -0.62, "hydrogen_bonds_accepted": 1}, {"atoms": "Ge2–F7", "group": "F", "length_ang": 1.815, "bond_order": 0.53, "charge": -0.62, "hydrogen_bonds_accepted": 0}, {"atoms": "Ge2–F8", "group": "F", "length_ang": 1.808, "bond_order": 0.55, "charge": -0.62, "hydrogen_bonds_accepted": 0}, {"atoms": "Ge2–O10", "group": "OH₂", "length_ang": 1.976, "bond_order": 0.43, "charge": -0.69, "hydrogen_bonds_accepted": 0}]}], "barrier": {"at_25_C_kJ_per_mol": {"ωB97M-V": 46.7, "PBE0-D3(BJ)": 43.4, "r²SCAN-D4": 49.8, "LC-ωPBE-D3(BJ)": 48.8, "ωB97M-V in C-PCM": 45.4}, "range_over_the_methods_kJ_per_mol": 6.4, "that_range_as_percent_of_ωB97M-V's_barrier": 14, "by_ωB97M-V_it_runs": "from intermediate 3 to saddle 3", "its_parts_by_ωB97M-V_kJ_per_mol": {"energy_in_a_vacuum": -28.5, "the_continuum": 77.8, "zero_point_energy": 0.2, "thermal_enthalpy": 0.7, "minus_T_times_entropy": -3.5}, "the_same_rise_by_the_structures'_B3LYP-D4_kJ_per_mol": 52.0}, "rates": [{"celsius": 25, "barrier_by_ωB97M-V_kJ_per_mol": 46.7, "log10_of_the_rate_per_second_with_1_mol_per_L_of_etchant": {"ωB97M-V": 4.6, "PBE0-D3(BJ)": 5.2, "r²SCAN-D4": 4.1, "LC-ωPBE-D3(BJ)": 4.2, "ωB97M-V in C-PCM": 4.8}}, {"celsius": 80, "barrier_by_ωB97M-V_kJ_per_mol": 49.2, "log10_of_the_rate_per_second_with_1_mol_per_L_of_etchant": {"ωB97M-V": 5.6, "PBE0-D3(BJ)": 5.5, "r²SCAN-D4": 5.6, "LC-ωPBE-D3(BJ)": 5.0, "ωB97M-V in C-PCM": 5.7}}], "no_reactants'_complex": "By ωB97M-V at 25 °C, the lowest that was found lies above both the separate reactants and a saddle or held point that leads on from it, so it's left out, and the path starts from the separate reactants.", "another_path": {"mechanism": "associative: the centre takes a new group, and the bond breaks afterwards", "points": ["held point 1", "intermediate 1", {"point": "saddle 4", "what": "Between the two ends of its descents, Ge2–O11 forms and H18 moves from F7 to O10.", "unstable_mode_per_cm": "101i", "that_mode_mostly_changes": ["Ge2–O11"], "free_energy_at_25_C_kJ_per_mol": {"ωB97M-V": -35.1, "PBE0-D3(BJ)": -27.9, "r²SCAN-D4": -45.4, "LC-ωPBE-D3(BJ)": -24.3, "ωB97M-V in C-PCM": -45.0}, "energy_without_thermal_terms_by_ωB97M-V_kJ_per_mol": -113.9, "centre": "Ge2", "centre's_charge": 1.9, "centre's_neighbours": [{"atoms": "Ge2–O5", "group": "O(Si), which leaves", "length_ang": 1.792, "bond_order": 0.69, "charge": -0.96, "hydrogen_bonds_accepted": 1}, {"atoms": "Ge2–F1", "group": "F", "length_ang": 1.818, "bond_order": 0.53, "charge": -0.61, "hydrogen_bonds_accepted": 0, "angle_from_the_leaving_atom": 91}, {"atoms": "Ge2–F3", "group": "F", "length_ang": 1.768, "bond_order": 0.6, "charge": -0.58, "hydrogen_bonds_accepted": 0, "angle_from_the_leaving_atom": 112}, {"atoms": "Ge2–F4", "group": "F", "length_ang": 1.777, "bond_order": 0.6, "charge": -0.57, "hydrogen_bonds_accepted": 0, "angle_from_the_leaving_atom": 139}, {"atoms": "Ge2–F8", "group": "F", "length_ang": 1.818, "bond_order": 0.53, "charge": -0.59, "hydrogen_bonds_accepted": 1, "angle_from_the_leaving_atom": 90}, {"atoms": "Ge2–O11", "group": "OH₂", "length_ang": 3.14, "bond_order": 0.04, "charge": -0.82, "hydrogen_bonds_accepted": 0, "angle_from_the_leaving_atom": 74}], "other_changing_bonds": [{"atoms": "F7–H18", "length_ang": 1.039, "bond_order": 0.52}, {"atoms": "O10–H18", "length_ang": 1.357, "bond_order": 0.3}]}, {"point": "intermediate 4", "what": "an adduct", "molecules": "GeSiH₅O₂F₄⁻ + HF + 2 H₂O", "free_energy_at_25_C_kJ_per_mol": {"ωB97M-V": -67.7, "PBE0-D3(BJ)": -58.7, "r²SCAN-D4": -81.3, "LC-ωPBE-D3(BJ)": -58.7, "ωB97M-V in C-PCM": -76.4}, "energy_without_thermal_terms_by_ωB97M-V_kJ_per_mol": -155.0, "centre": "Ge2", "centre's_charge": 1.84, "centre's_neighbours": [{"atoms": "Ge2–O5", "group": "O(Si), which leaves", "length_ang": 1.851, "bond_order": 0.57, "charge": -0.97, "hydrogen_bonds_accepted": 1}, {"atoms": "Ge2–F1", "group": "F", "length_ang": 1.819, "bond_order": 0.52, "charge": -0.63, "hydrogen_bonds_accepted": 0, "angle_from_the_leaving_atom": 90}, {"atoms": "Ge2–F3", "group": "F", "length_ang": 1.814, "bond_order": 0.54, "charge": -0.63, "hydrogen_bonds_accepted": 0, "angle_from_the_leaving_atom": 95}, {"atoms": "Ge2–F4", "group": "F", "length_ang": 1.824, "bond_order": 0.53, "charge": -0.63, "hydrogen_bonds_accepted": 0, "angle_from_the_leaving_atom": 173}, {"atoms": "Ge2–F7", "group": "F", "length_ang": 1.83, "bond_order": 0.51, "charge": -0.62, "hydrogen_bonds_accepted": 0, "angle_from_the_leaving_atom": 90}, {"atoms": "Ge2–O11", "group": "OH₂", "length_ang": 2.017, "bond_order": 0.39, "charge": -0.69, "hydrogen_bonds_accepted": 0, "angle_from_the_leaving_atom": 88}]}, {"point": "saddle 5", "what": "Between the two ends of its descents, Ge2–O5 breaks, H15 moves from F7 to O5, H18 moves from O11 to O10 and H21 moves from O10 to F7.", "unstable_mode_per_cm": "51i", "that_mode_mostly_changes": ["Ge2–O5"], "free_energy_at_25_C_kJ_per_mol": {"ωB97M-V": -28.3, "PBE0-D3(BJ)": -24.1, "r²SCAN-D4": -41.9, "LC-ωPBE-D3(BJ)": -19.0, "ωB97M-V in C-PCM": -38.2}, "energy_without_thermal_terms_by_ωB97M-V_kJ_per_mol": -110.4, "centre": "Ge2", "centre's_charge": 1.9, "centre's_neighbours": [{"atoms": "Ge2–O5", "group": "OH(Si), which leaves", "length_ang": 3.222, "bond_order": 0.03, "charge": -0.92, "hydrogen_bonds_accepted": 0}, {"atoms": "Ge2–F1", "group": "F", "length_ang": 1.817, "bond_order": 0.54, "charge": -0.62, "hydrogen_bonds_accepted": 0, "angle_from_the_leaving_atom": 85}, {"atoms": "Ge2–F3", "group": "F", "length_ang": 1.769, "bond_order": 0.6, "charge": -0.59, "hydrogen_bonds_accepted": 0, "angle_from_the_leaving_atom": 172}, {"atoms": "Ge2–F4", "group": "F", "length_ang": 1.827, "bond_order": 0.51, "charge": -0.6, "hydrogen_bonds_accepted": 1, "angle_from_the_leaving_atom": 91}, {"atoms": "Ge2–F8", "group": "F", "length_ang": 1.775, "bond_order": 0.6, "charge": -0.57, "hydrogen_bonds_accepted": 0, "angle_from_the_leaving_atom": 64}, {"atoms": "Ge2–O11", "group": "OH", "length_ang": 1.793, "bond_order": 0.73, "charge": -0.83, "hydrogen_bonds_accepted": 1, "angle_from_the_leaving_atom": 74}], "other_changing_bonds": [{"atoms": "F7–H21", "length_ang": 1.076, "bond_order": 0.47}, {"atoms": "O10–H21", "length_ang": 1.292, "bond_order": 0.35}]}, "the products' complex"], "barrier_at_25_C_kJ_per_mol": {"ωB97M-V": 47.5, "PBE0-D3(BJ)": 42.5, "r²SCAN-D4": 51.2, "LC-ωPBE-D3(BJ)": 44.7, "ωB97M-V in C-PCM": 38.8}}, "net_reaction": {"about": "That bond's reaction with the neutral reagent, between separate molecules in the continuum with no explicit water, each at 1 mol/L but for water, which is pure. Against eight measured equilibria, ωB97M-V's net reactions are 28 kJ/mol (109%) too favourable for the four in which HF replaces a borate's OH, and 6 (47%) off on average for the rest. Against the NBS tables (Wagman et al., J. Phys. Chem. Ref. Data 11, Suppl. 2, 1982), ωB97M-V in SMD hydrates a lone HF 14 kJ/mol (43%) too weakly, and a water 4 kJ/mol (16%) too strongly, which by itself makes the side with HF too high.", "smiles": "F + [F][Ge]([F])([F])[O][SiH3] >> O[SiH3] + [F][Ge]([F])([F])[F]", "free_energy_at_25_C_kJ_per_mol": {"ωB97M-V": -3.0, "PBE0-D3(BJ)": -2.0, "r²SCAN-D4": -7.4, "LC-ωPBE-D3(BJ)": -0.4, "CCSD(T)": 1.3, "ωB97M-V in C-PCM": 3.7}, "energy_without_thermal_terms_by_ωB97M-V_kJ_per_mol": 1.5}, "other_saddles_or_held_points": {"about": "These are the structures' own B3LYP-D4 energies, with no thermal terms, above the separate reactants. None is on the paths above.", "list": [{"between": ["intermediate 4", "an adduct"], "is_a_saddle": true, "energy_kJ_per_mol": -136.3, "changing_bonds_ang": ["O–H 1.16", "F–H 1.07", "O–H 1.29", "O–H 1.26"]}, {"between": ["an adduct", "an adduct"], "is_a_saddle": true, "energy_kJ_per_mol": -102.8, "changing_bonds_ang": ["F–H 1.09", "F–H 1.20", "O–H 1.21", "O–H 1.20"]}, {"between": ["the products' complex", "an adduct"], "is_a_saddle": true, "energy_kJ_per_mol": -100.3, "changing_bonds_ang": ["Ge–O 3.07"]}, {"between": ["intermediate 4", "an adduct"], "is_a_saddle": true, "energy_kJ_per_mol": -98.3, "changing_bonds_ang": ["Ge–F 2.69", "F–H 1.01", "F–H 1.02", "O–H 1.41", "O–H 1.39"]}, {"between": ["an adduct", "an adduct"], "is_a_saddle": true, "energy_kJ_per_mol": -97.0, "changing_bonds_ang": ["Ge–O 3.01"]}, {"between": ["the reactants' complex", "an adduct"], "is_a_saddle": false, "energy_kJ_per_mol": -29.4, "changing_bonds_ang": ["Ge–O 3.46"]}, {"between": ["the reactants' complex", "an adduct"], "is_a_saddle": false, "energy_kJ_per_mol": -16.4, "changing_bonds_ang": ["Ge–O 3.46"]}]}, "starts_in_the_search": 7690, "series": ["Ge–OSiH₃, with OH or F on the centre, in which what changes is the number of F groups on the centre", "GeF₃–OSiH₃ with each etchant"], "structures_ang": {"the separate cluster": ["F -0.963 -2.183 -0.340", "Ge 0.368 -1.217 -0.880", "F 1.798 -2.154 -0.629", "F 0.198 -1.059 -2.593", "O 0.482 0.303 -0.101", "Si -0.317 1.358 0.927", "H 0.703 2.332 1.366", "H -1.404 2.023 0.177", "H -0.863 0.598 2.072"], "held point 1": ["F 2.438 -0.774 -0.210", "Ge 1.103 -1.737 -0.738", "F 1.716 -3.355 -0.798", "F -0.071 -1.722 0.531", "O 0.507 -1.297 -2.278", "Si -0.657 -0.404 -3.085", "F -0.009 1.440 -0.710", "F 1.495 2.299 0.780", "O 1.538 0.523 2.784", "O -1.238 0.199 3.143", "O -2.245 0.832 0.590", "H -1.840 -0.207 -2.225", "H -1.015 -1.233 -4.259", "H -0.071 0.874 -3.534", "H 0.766 1.882 0.043", "H 1.925 -0.285 2.413", "H 1.574 1.177 2.046", "H -0.266 0.288 3.029", "H -1.608 0.402 2.255", "H -2.612 0.050 0.151", "H -1.430 1.048 0.072"], "intermediate 1": ["F 2.293 0.361 0.995", "Ge 1.878 1.056 -0.592", "F 3.195 1.692 -1.587", "F 1.706 2.681 0.204", "O 0.209 1.044 -1.172", "Si -1.047 2.112 -0.988", "F -1.821 -1.847 -0.948", "F 2.180 -0.589 -1.333", "O 0.465 -1.542 2.096", "O 0.436 -2.487 -0.433", "O -2.127 -0.720 1.581", "H -1.418 2.251 0.441", "H -0.708 3.443 -1.546", "H -2.186 1.535 -1.739", "H 1.068 -1.875 -0.869", "H -0.440 -1.157 2.012", "H 1.074 -0.803 1.918", "H 0.502 -2.247 0.534", "H -0.838 -2.123 -0.766", "H -2.148 -1.021 0.648", "H -2.273 0.237 1.543"], "saddle 1": ["F 1.787 -1.611 0.233", "Ge 0.233 -1.408 -0.609", "F -0.134 -3.136 -0.289", "F -1.490 -1.037 -0.269", "O 0.456 -1.553 -2.357", "Si 0.727 -0.442 -3.553", "F -0.248 -1.458 2.436", "F 0.521 0.397 -0.512", "O 1.651 1.857 1.508", "O -0.538 0.913 2.850", "O -2.404 1.330 0.902", "H 0.759 -1.196 -4.827", "H 2.024 0.248 -3.351", "H -0.361 0.564 -3.598", "H -0.368 -0.466 2.627", "H 2.482 1.460 1.809", "H 1.388 1.330 0.724", "H 0.277 1.329 2.469", "H -1.262 1.160 2.218", "H -3.327 1.206 1.173", "H -2.172 0.515 0.415"], "intermediate 2": ["F 0.526 1.023 -2.804", "Ge -0.748 0.591 -1.571", "F -1.914 1.746 -2.365", "F -1.357 -0.772 -2.632", "O 0.425 -0.613 -0.718", "Si 0.883 -2.089 -1.307", "F -2.062 0.209 -0.318", "F -0.161 1.966 -0.489", "O 1.405 2.254 1.653", "O -1.720 -0.175 2.299", "O 0.785 -0.237 1.770", "H 1.992 -2.553 -0.433", "H 1.376 -2.003 -2.702", "H -0.212 -3.088 -1.235", "H 0.909 2.310 0.804", "H 2.331 2.434 1.428", "H 1.113 0.728 1.842", "H -2.102 -1.025 2.570", "H -1.966 -0.062 1.350", "H 0.684 -0.401 0.752", "H -0.186 -0.244 2.105"], "saddle 2": ["F 0.729 -1.143 3.645", "Ge 0.076 -0.292 2.184", "F 1.006 1.232 2.562", "F 1.510 -0.903 1.197", "O -0.573 0.622 0.600", "Si -0.163 2.164 0.090", "F -1.353 0.317 3.129", "F -0.879 -1.755 1.661", "O -1.900 -0.832 -0.798", "O -0.244 -1.356 -2.742", "O 2.046 -0.708 -1.440", "H -0.612 3.174 1.072", "H -0.890 2.347 -1.189", "H 1.292 2.275 -0.146", "H 1.842 -0.740 -0.479", "H -1.945 -1.632 -0.244", "H -1.230 -0.057 -0.093", "H -1.307 -1.068 -1.587", "H -0.366 -0.755 -3.493", "H 2.346 0.199 -1.604", "H 0.617 -1.088 -2.325"], "intermediate 3": ["F 0.771 -1.127 3.682", "Ge 0.097 -0.304 2.221", "F 0.987 1.248 2.560", "F 1.528 -0.883 1.220", "O -0.574 0.617 0.613", "Si -0.165 2.165 0.083", "F -1.341 0.296 3.150", "F -0.840 -1.764 1.687", "O -1.961 -0.828 -0.842", "O -0.225 -1.367 -2.783", "O 2.047 -0.707 -1.432", "H -0.619 3.168 1.066", "H -0.896 2.324 -1.194", "H 1.291 2.260 -0.147", "H 1.847 -0.734 -0.471", "H -2.046 -1.636 -0.310", "H -1.186 0.004 -0.021", "H -1.359 -1.070 -1.607", "H -0.329 -0.764 -3.535", "H 2.350 0.198 -1.599", "H 0.622 -1.095 -2.343"], "saddle 3": ["F -1.706 -3.493 1.617", "Ge -1.199 -2.004 0.827", "F 0.479 -2.117 0.256", "F -2.469 -0.773 0.840", "O -0.418 0.831 -0.781", "Si -1.667 1.269 -1.767", "F -0.563 -1.299 2.369", "F -1.752 -2.530 -0.796", "O 2.969 0.871 0.887", "O 0.403 1.295 1.787", "O 1.928 -0.254 -1.399", "H -2.289 0.093 -2.424", "H -1.201 2.202 -2.826", "H -2.665 1.951 -0.912", "H 0.018 1.217 0.882", "H 3.402 1.731 0.776", "H 2.087 1.075 1.290", "H 0.128 0.463 2.214", "H 2.402 0.156 -0.631", "H 1.678 -1.134 -1.071", "H 0.435 0.448 -1.137"], "the products' complex": ["F -1.845 -0.730 1.581", "Ge -0.062 -1.174 1.636", "F -0.494 -2.934 1.583", "F 1.716 -1.613 1.569", "O -0.602 1.167 -1.368", "Si 0.594 2.319 -1.274", "F 0.367 0.589 1.566", "F -0.060 -1.165 3.444", "O -2.743 1.390 0.146", "O -0.113 -1.202 -0.339", "O 2.216 -2.190 -1.089", "H 1.887 1.616 -1.112", "H 0.347 3.237 -0.138", "H 0.628 3.105 -2.533", "H 2.489 -2.096 -0.157", "H -2.515 0.621 0.715", "H -1.460 1.328 -0.872", "H -3.579 1.152 -0.284", "H -0.277 -0.299 -0.755", "H 2.769 -1.560 -1.579", "H 0.736 -1.561 -0.740"], "saddle 4": ["F 0.255 1.013 2.961", "Ge -0.649 0.025 1.732", "F -0.827 -1.339 2.841", "F -2.026 1.131 1.937", "O 0.826 -0.111 0.723", "Si 2.366 0.439 1.063", "F -0.456 1.310 -2.705", "F -1.623 -0.814 0.446", "O -1.485 -2.552 -1.657", "O 0.522 -0.739 -1.942", "O -0.688 2.505 -0.193", "H 3.187 -0.004 -0.088", "H 2.887 -0.171 2.307", "H 2.408 1.915 1.159", "H 0.640 -0.575 -0.975", "H -1.208 -3.448 -1.414", "H -1.650 -2.097 -0.807", "H -0.041 0.407 -2.402", "H -0.150 -1.468 -1.982", "H -1.614 2.456 0.085", "H -0.674 2.115 -1.090"], "intermediate 4": ["F 1.596 0.145 -1.469", "Ge 0.514 -1.299 -1.234", "F 1.933 -2.371 -0.874", "F 0.604 -1.649 -3.021", "O 0.231 -0.811 0.530", "Si -0.881 -1.403 1.594", "F -0.660 -2.690 -1.049", "F 0.785 3.072 0.707", "O -1.462 2.076 -0.461", "O 1.819 1.065 1.507", "O -1.063 -0.142 -1.726", "H -2.266 -1.275 1.077", "H -0.757 -0.580 2.824", "H -0.624 -2.821 1.948", "H 1.276 0.322 1.109", "H 1.265 2.218 1.052", "H -2.094 1.927 0.259", "H 2.714 0.962 1.147", "H -1.088 0.068 -2.675", "H -1.179 0.733 -1.216", "H -0.663 2.453 -0.029"], "saddle 5": ["F 2.498 -1.670 -1.657", "Ge 0.867 -0.898 -1.865", "F 0.709 -1.474 -3.530", "F -0.730 -0.017 -1.968", "O 1.450 0.432 1.011", "Si 1.421 2.077 0.820", "F -0.238 -0.520 2.883", "F 1.666 0.686 -1.896", "O -2.541 0.895 -0.136", "O -1.707 -1.292 1.195", "O 0.139 -1.994 -0.647", "H 1.305 2.733 2.150", "H 2.694 2.484 0.185", "H 0.278 2.525 -0.012", "H 0.881 0.061 1.723", "H -1.932 0.682 -0.874", "H -3.430 0.857 -0.521", "H -1.075 -1.609 0.497", "H -2.132 -0.491 0.784", "H 0.812 -2.593 -0.285", "H -0.936 -0.874 2.145"]}, "run_times": ["search by a learned potential (OrbMol-v2) plus a model of solvation, 2 runs (12 to 21 atoms): 333 to 1,172 s each on 16 vCPUs (AMD EPYC).", "convergence of saddles, with the descents to their ends, by B3LYP-D4 in C-PCM water, in PySCF, 13 runs (21 atoms): 193 to 956 s each on 8 vCPUs (AMD EPYC, Intel Xeon).", "relaxation of the lowest candidates by B3LYP-D4 in C-PCM water, in PySCF, 7 runs (21 atoms): 31 to 554 s each on 8 vCPUs (AMD EPYC, Intel Xeon).", "vibrations by B3LYP-D4 in C-PCM water, in PySCF, 12 runs (21 atoms): 502 to 1,099 s each on 16 vCPUs (AMD EPYC, Intel Xeon).", "def2-TZVPD single points in PySCF, in four functionals in SMD water, and in ωB97M-V also in C-PCM and a vacuum, 23 runs (2 to 21 atoms): 11 to 953 s each on 4 vCPUs (AMD EPYC, Intel Xeon).", "search by a learned potential (OrbMol-v2) plus a model of solvation, 4 runs (2 to 9 atoms): 11 to 127 s each on 4 vCPUs (AMD EPYC).", "relaxation of the lowest candidates by B3LYP-D4 in C-PCM water, in PySCF, 5 runs (2 to 12 atoms): 12 to 457 s each on 4 vCPUs (AMD EPYC, Intel Xeon).", "vibrations by B3LYP-D4 in C-PCM water, in PySCF, 5 runs (2 to 12 atoms): 7 to 189 s each on 4 vCPUs (AMD EPYC)."]}